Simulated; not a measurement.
{"material": "amorphous Si₆₀B₂₇N₁₃ at 2.103 g/cm³", "nominal_atomic_percent": {"B": 27.0, "N": 13.0, "Si": 60.0}, "how_its_cells_were_made": "Learned potentials (NEPs) cooled 6 melts of about 100 atoms (starting temperature 2500 to 3500 K) at 5.6 to 31 K/ps, at the stated density. Of several coolings of each, the amorphous one of lowest energy was annealed by the learned potential PET-MAD. The amorphous ones were 6 from NEP89. VASP, in r²SCAN+rVV10 without spin, then relaxed each glass's atoms at 0 K. Springs hindered gas molecules from forming while it was hot. The density is an input. So fast a quench leaves far more dangling bonds than a real film has, and the composition may really crystallise or unmix.", "cell": "Number 6 of 6. One cell's values scatter about the glass's.", "atoms_in_the_cell": {"B": 27, "N": 13, "Si": 60}, "structure": {"method": "A learned potential's quench, last relaxed in r²SCAN+rVV10 by our DFT code.", "cubic_cell_side_angstrom": 11.946, "positions_angstrom": {"B": [[11.56, 11.08, 2.55], [2.5, 11.1, 5.25], [4.4, 4.54, 3.23], [0.93, 10.66, 4.91], [10.45, 2.46, 5.48], [9.96, 5.22, 10.47], [11.6, 10.08, 4.08], [5.88, 7.84, 1.6], [11.91, 4.7, 0.4], [11.3, 7.01, 2.86], [5.82, 4.77, 2.16], [3.09, 1.29, 9.91], [10.73, 9.58, 2.74], [11.64, 0.87, 2.38], [11.5, 8.32, 3.82], [7.02, 7.13, 7.3], [9.92, 11.28, 6.61], [11.39, 10.35, 0.99], [7.5, 3.41, 8.64], [11.43, 10.76, 5.9], [5.89, 4.72, 10.08], [10.61, 11.91, 1.16], [5.92, 6.32, 1.75], [7.99, 6.56, 6.01], [5.2, 2.51, 9.18], [3.69, 3.56, 10.8], [2.99, 11.36, 6.81]], "N": [[7.64, 7.35, 8.61], [10.9, 5.36, 11.6], [6.52, 2.33, 8.59], [8.81, 3.4, 7.98], [6.01, 6.05, 10.67], [0.33, 3.29, 0.17], [4.9, 3.67, 10.04], [4.15, 1.5, 8.92], [7.11, 4.59, 9.33], [2.92, 2.32, 10.88], [2.98, 4.49, 11.68], [8.94, 6.22, 10.77], [2.47, 2.38, 1.74]], "Si": [[8.76, 8.95, 2.94], [5.02, 4.27, 5.2], [0.34, 2.25, 6.37], [9.97, 6.83, 0.11], [11.73, 2.79, 8.51], [8.78, 3.11, 6.24], [2.06, 3.1, 0.24], [1.72, 11.68, 10.11], [1.76, 5.88, 5.2], [2.9, 6.02, 3.12], [5.35, 8.84, 4.68], [4.81, 9.37, 11.04], [10.05, 11.39, 8.71], [6.83, 9.59, 1.71], [1.14, 3.6, 4.59], [9.18, 3.12, 2.34], [1.46, 7.68, 0.22], [6.79, 0.7, 7.89], [9.3, 6.77, 2.36], [7.52, 6.2, 9.84], [11.08, 2.43, 3.58], [8.83, 2.61, 11.87], [2.14, 10.2, 8.25], [9.96, 6.31, 6.74], [5.11, 7.1, 11.7], [4.79, 1.86, 5.28], [0.83, 6.03, 1.83], [3.93, 8.76, 8.82], [7.78, 10.88, 9.09], [4.45, 0.63, 7.38], [3.09, 3.04, 3.22], [4.17, 8.0, 2.72], [7.6, 1.4, 2.43], [3.69, 5.82, 6.64], [2.97, 6.16, 11.21], [1.06, 0.05, 6.44], [9.26, 8.0, 8.17], [7.85, 4.96, 2.97], [1.51, 10.99, 0.54], [5.52, 10.88, 3.48], [11.33, 8.78, 11.6], [7.38, 4.79, 5.27], [11.56, 0.9, 9.9], [7.71, 8.38, 5.05], [0.24, 9.22, 7.25], [10.86, 9.23, 9.29], [3.18, 6.54, 8.89], [6.83, 3.29, 1.29], [3.4, 0.18, 3.78], [5.06, 7.81, 6.88], [8.45, 0.69, 6.13], [8.55, 0.33, 0.6], [6.74, 0.68, 4.47], [7.05, 10.55, 11.41], [10.1, 4.5, 8.5], [8.51, 9.81, 6.91], [3.09, 9.29, 0.87], [1.76, 0.78, 2.1], [11.88, 7.36, 5.68], [11.1, 1.96, 0.08]]}}, "density": {"method": "It's an input.", "g_per_cm3": 2.1}, "pressure": {"method": "The static pressure at that density, in r²SCAN+rVV10 by our DFT code.", "known_error": "It was within 1.5 GPa of VASP's in 19 films. It depends on the quench, and isn't a prediction of a deposited film's stress.", "gpa": -4.2}, "thermal_conductivity": {"method": "Calculated by the harmonic theory of Allen and Feldman, in r²SCAN+rVV10 without spin, by our plane-wave PAW DFT code. That relaxed the cell's atoms again at its volume, to 0.003 eV/Å, and found its force constants by perturbation theory, at 500 eV and the k-point (¼, ¼, ¼). They were interpolated to 4×4×4 wavevectors. The long-ranged forces of the Born charges are left out in this cell, where the filled and empty levels at that k-point, which may be a defect's, lie within 0.5 eV, and the levels there are smeared by 0.05 eV. A mode's diffusivity sums its couplings to the others by the heat flux, and we gave that sum's delta function a Gaussian's standard deviation of 1.2 meV, which is four spacings of the lower half of the modes. The modes have Bose–Einstein statistics, and the structure is frozen at every temperature. Anharmonicity, the long free paths of sound waves, any electrons' heat and a film's interfaces are left out.", "known_error": "It failed its check, and can read far too low. For 17 films of silicon nitride, silicon and carbon at room temperature, it gave a median 0.7 of the measured value, and 0.4 to 1.0 for eight in ten. It told them apart no better than one constant does. Hydrogenated silicon came out at a third of the measured value, and a bulk diamond-like carbon at under a tenth. Three carbon films read 0.8 to 1.5 at room temperature, and 0.4 to 0.9 at 100 K.", "cautions": ["Some of these results are doubtful; see the notes after them."], "at_300_k_w_per_m_k": 0.713, "along_x_y_and_z_at_300_k_w_per_m_k": [0.725, 0.696, 0.717], "by_temperature_w_per_m_k": {"100 K": 0.404, "150 K": 0.547, "200 K": 0.63, "250 K": 0.681, "300 K": 0.713, "400 K": 0.748, "500 K": 0.767, "600 K": 0.777}, "notes_on_the_results": {"cautions": ["In this cell, halving or doubling the Gaussian changes the value at 100 K by 11%."]}}, "notes_on_the_results": {"remarks": ["The cells that count have small voids, as 2% of their volume lies over 2.5 Å from any atom."]}, "run_times": ["r²SCAN+rVV10 relaxation, perturbation theory and Allen–Feldman sums in our DFT code (100 atoms): 665 s on 16 vCPUs (AMD EPYC)."]}